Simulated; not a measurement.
{"formula": "V6FeCo", "space_group": "Pm-3", "property": "electric field gradients and quadrupole couplings", "method": {"name": "r²SCAN", "program": "dft", "known_error": "In our tests on 74 crystals, none a known magnet or with a U, 83 quadrupole couplings lay typically 10% from the measured ones, but small ones can be far off, and in four salts with nearly degenerate d orbitals Fe's Mössbauer splittings were mostly 1.6 to 3 times too large."}, "notes": ["The gradients are for atoms at rest. Vzz is the tensor's principal value of largest size. A coupling is the size of eQVzz/h, for the isotope's tabulated quadrupole moment Q (Stone, IAEA, INDC(NDS)-0833, 2021).", "The gradients are those of the magnetic state, whose order, uneven filling of the orbitals or slight distortion can give a site a gradient or an asymmetry that the structure's symmetry forbids. Where it makes a site's atoms differ, the largest is given. An NQR line leaves out the hyperfine field of that order, which would split it.", "The remaining notes are on the crystal's structure and ground state.", "r²SCAN puts the magnetic metals Cr, Fe and Co too low in energy beside many of their compounds, so one that has been made can seem unstable, most of all where that element is among its competing phases.", "r²SCAN can give a metal moments that are too large, or that the real one lacks, and can choose the wrong order."], "values": {"sites": {"V": {"Vzz_1e21_V_per_m2": 4.05, "asymmetry": 0.22, "Vzz_axis": "along ⟨100⟩ (towards a neighbouring V)", "isotope": "51V", "quadrupole_coupling_size_MHz": 5.09, "highest_NQR_line_MHz": 1.09}, "Fe": {"Vzz_1e21_V_per_m2": 0.0}, "Co": {"Vzz_1e21_V_per_m2": 0.0}}}, "structure": {"cell": {"a": 4.626}, "sites": [["V", "6f", 0.2496, 0, 0.5], ["Fe", "1a", 0, 0, 0], ["Co", "1b", 0.5, 0.5, 0.5]], "relaxed_in": "r²SCAN", "starting_structure": "a calculated one from the Open Quantum Materials Database"}, "ground_state": {"method": "r²SCAN", "program": "dft", "energy_above_hull_meV_per_atom": 4, "magnetic_order": "antiferromagnetic"}, "notes_on_the_results": {"notes": ["By Löwdin's projections, V's d orbitals hold 4.04 electrons, and dxy + dx²−y² − (dxz + dyz)/2 − dz² is −0.36, with z along the axis of Vzz. These counts move charge from anions to cations, so they compare only between sites with like neighbours, and to about 0.03 electron. A positive imbalance makes Vzz more positive, but uneven p orbitals, which aren't counted, often outweigh it."]}, "run_times": {"this_property": ["r²SCAN single point with electric field gradients, 2 runs (16 atoms, spin-polarised): 17 s (432 k-points) and 33 s (10×10×10 k-mesh) on 16 vCPUs (AMD EPYC).", "r²SCAN single point (16 atoms, 432 k-points, spin-polarised): 21 s on 16 vCPUs (AMD EPYC).", "Together these used 19 vCPU-minutes."]}}